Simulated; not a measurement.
{"formula": "HPO3", "space_group": "P2_1/c", "property": "effective masses", "method": {"name": "r²SCAN+rVV10 without spin–orbit coupling or phonons, as the bare bands' conductivity masses, averaged over each edge's carriers at 300 K", "program": "The DFT code and BoltzTraP2 26.3.1", "known_error": "We have no test on bands as narrow as its holes', whose masses depend strongly on the functional, and whose real carriers often hop as small polarons, while in our tests the electrons' masses of 12 semiconductors were 8% off HSE06's."}, "notes": ["A carrier's mass is the harmonic mean over directions.", "The distance to the next band is the least at one k-point, among the states within 0.1 eV of the edge.", "Values are capped at 50 mₑ. A heavier mass is only rough, and the interpolation's noise can make it far too light.", "Coordinates of k are in the reciprocal axes of the conventional cell.", "The remaining notes are on the crystal's structure and ground state.", "The gap in r²SCAN+rVV10 is typically 20 to 30% too narrow, by our tests."], "structure": {"cell": {"a": 6.178, "b": 7.126, "c": 5.143, "beta": 103.78}, "sites": [["H", "4e", 0.1141, 0.0792, 0.2937], ["P", "4e", 0.2605, 0.7001, 0.9335], ["O", "4e", 0.0621, 0.6783, 0.3934], ["O", "4e", 0.2394, 0.0128, 0.4315], ["O", "4e", 0.4121, 0.7434, 0.2284]], "relaxed_in": "r²SCAN+rVV10", "starting_structure": "a calculated one from the Alexandria database"}, "values": {"electron_mass_mₑ": 0.57, "electron_masses_by_direction_mₑ": {"at 4° from c": 0.35, "along b": 0.81, "at 4° from the normal to the bc plane": 0.84}, "electron_density_of_states_mass_mₑ": 0.61, "effective_density_of_conduction_states_at_300_K_per_cm3": 1.2e+19, "conduction_bottom_at": "Γ", "distance_to_the_next_conduction_band_eV": 0.66, "hole_mass_mₑ": 3.3, "hole_masses_by_direction_mₑ": {"along c": 1.3, "along b": 6.9, "normal to the bc plane": "over 50"}, "hole_density_of_states_mass_mₑ": 11, "effective_density_of_valence_states_at_300_K_per_cm3": 8.6e+20, "valence_top_at": "near k = (0.14, 0.38, −0.02)", "distance_to_the_next_valence_band_eV": 0.0}, "ground_state": {"method": "r²SCAN+rVV10", "program": "dft", "energy_above_hull_meV_per_atom": 71, "magnetic_order": "none"}, "notes_on_the_results": {"notes": ["Holes, whose edge lies at a point near k = (0.14, 0.38, −0.02): 1.30 mₑ along c, 6.86 along b and 140 normal to the bc plane, with a harmonic mean of 3.26. Their density-of-states mass, with all bands and valleys, is 10.6 mₑ. At the edge's own wavevector, the next band lies 0.04 eV lower. Among the states within 0.1 eV of the edge, that vertical distance falls to zero.", "The remaining notes are on the crystal's structure and ground state.", "The crystal lies 71 meV per atom above another structure of this formula, one from our own calculations in space group Pbcm."]}, "run_times": {"this_property": ["r²SCAN+rVV10 single point with band energies, 6 runs (20 atoms, 40 k-points): from 6 s (bands at 40 k-points) to 14 s (bands at 320 k-points) on 16 vCPUs (Intel Xeon), summing to 68 s.", "r²SCAN+rVV10 single point with band energies (20 atoms, 40 k-points, bands at 1 k-point): 10 s on 4 vCPUs (Intel Xeon).", "BoltzTraP2, band interpolation and Boltzmann transport (20 atoms, 5 bands, 629 irreducible k-points): 38 s on 4 vCPUs (Intel Xeon).", "Together these used 21 vCPU-minutes."]}}